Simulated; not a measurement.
{"material": "amorphous Ag₁₃P₉Te₇₃Se₅", "family": "selector and phase-change alloys", "design": {"base": "Te", "second": "Ag", "second_percent": 13, "third": "P", "third_percent": 9, "fourth": "Se", "fourth_percent": 5}, "nominal_atomic_percent": {"Ag": 13.0, "P": 9.0, "Se": 5.0, "Te": 73.0}, "method": "The learned potential PET-MAD-S 1.6 cooled 6 melts of about 100 atoms (starting temperature 1200 to 1300 K) at 13 to 14 K/ps, under 1 GPa and with its pressure corrected to DFT's, to 45% of their starting temperature, and then to 300 K in a few ps. r²SCAN+rVV10 then relaxed each glass's atoms and volume at 0 K. The melts were cooled under a load, which was chosen to bring six trial glasses near their measured densities. So fast a quench leaves more disorder than a real glass has, and the composition may really crystallise or unmix. VASP then calculated the cells in r²SCAN+rVV10 at one k-point, without spin. A cell counts as relaxed if no force is over 0.15 eV/Å. A learned potential proposes how the ions follow a strain or a field, and directions in which it slides are pinned. That can leave one cell's modulus a fifth too high. The moduli are Voigt's averages, an upper bound. Neighbours are counted within 0.4 Å of the sum of their covalent radii but not across four-membered rings, and their means are over the atoms. The mean bond length averages each kind of bond's median. The formation energy is from the elements' crystals and molecules, whose runs had their own cutoff and k-meshes, with no correction. The electrons' responses are plain r²SCAN's. The spectrum is of independent electrons on a finer mesh, with the empty bands raised by HSE06's shift. Tauc's line is fitted where α is 100,000 to 400,000 per cm. The index is at 1550 nm, from that spectrum alone. The index leaves out the defects' absorption, below the Tauc gap or under 0.25 eV in r²SCAN. A nearly gapless cell's index can be a fifth from the others'.", "check_against_measurements": {"summary": "Against measurements on chalcogenide films and glasses, this method's mean error, and its root-mean-square error in a change, were: density 3% low and 4% (32 cases, and 1 with no value); Young's modulus 14% low and 20% (32 cases); index 7% high and 11% (18 cases); dielectric constant κ 4% high and 24% (8 cases, and 2 with no value); Tauc gap 22% low and 29% (27 cases). Over amorphous materials of all sorts, they were 1% high and 2% for 50 bond lengths, and 1% high and 13% for 53 coordination numbers. Between like materials the Tauc gap did no better than predicting no change. There were too few cases to judge dielectric constant κ. No formation energy or thermal conductivity was compared.", "properties": {"density": {"bar": "met", "least_change_taken_as_resolved": "10%"}, "Young's modulus": {"bar": "missed, with an error in a change of 20%, against a bar of 13% and 44% for predicting no change", "least_change_taken_as_resolved": "22%"}, "refractive index": {"bar": "missed, with an error in a change of 11%, against a bar of 3.5% and 22% for predicting no change", "least_change_taken_as_resolved": "13%"}, "mean bond length": {"bar": "missed, with an error in a change of 2.7% among films, against a bar of 2% and 22% for predicting no change", "least_change_taken_as_resolved": "4%"}, "mean coordination number": {"bar": "missed, with an error in a change of 13% (15% among films), against a bar of 10% and 69% for predicting no change", "least_change_taken_as_resolved": "17%"}}, "failed": {"Tauc gap, between like materials": "an error in a change of 29%, against a bar of 9% and 24% for predicting no change"}}, "density_g_per_cm3": {"mean": 5.991, "standard_error": 0.014, "cells": 6}, "youngs_modulus_gpa": {"mean": 24.532, "standard_error": 0.829, "cells": 5}, "refractive_index": {"mean": 4.978, "standard_error": 0.148, "cells": 4}, "mean_coordination": {"mean": 3.07, "standard_error": 0.035, "cells": 6}, "mean_bond_length_angstrom": {"mean": 2.791, "standard_error": 0.007, "cells": 6}, "formation_energy_ev_per_atom": {"mean": 0.106, "standard_error": 0.002, "cells": 6}, "reuss_lower_bound_on_youngs_modulus_gpa": 22.334, "neighbours": {"Ag": {"Ag": {"number": 0.462, "median_distance_angstrom": 2.945}, "P": {"number": 0.192, "median_distance_angstrom": 2.555}, "Se": {"number": 0.192, "median_distance_angstrom": 2.74}, "Te": {"number": 3.974, "median_distance_angstrom": 2.856}}, "P": {"Ag": {"number": 0.278, "median_distance_angstrom": 2.555}, "P": {"number": 0.778, "median_distance_angstrom": 2.223}, "Se": {"number": 0.296, "median_distance_angstrom": 2.261}, "Te": {"number": 1.926, "median_distance_angstrom": 2.532}}, "Se": {"Ag": {"number": 0.5, "median_distance_angstrom": 2.74}, "P": {"number": 0.533, "median_distance_angstrom": 2.261}, "Te": {"number": 1.333, "median_distance_angstrom": 2.65}}, "Te": {"Ag": {"number": 0.708, "median_distance_angstrom": 2.856}, "P": {"number": 0.237, "median_distance_angstrom": 2.532}, "Se": {"number": 0.091, "median_distance_angstrom": 2.65}, "Te": {"number": 1.744, "median_distance_angstrom": 2.881}}}, "notes_on_the_results": {"remarks": ["Cell 1 gave no response to a field. Its gap in r²SCAN is under 0.25 eV, which is too narrow for a finite field.", "Cell 2 gave no response to a field. Its gap in r²SCAN is under 0.25 eV, which is too narrow for a finite field.", "Cell 3 gave no response to a field. Its gap in r²SCAN is under 0.25 eV, which is too narrow for a finite field.", "Cell 3 gave no elastic constants. The learned potential, which proposes the ions' moves, kept sliding into other minima.", "Cell 4 gave no response to a field. Its gap in r²SCAN is under 0.25 eV, which is too narrow for a finite field.", "HSE06's highest filled and lowest empty levels at Γ, which may be a defect's, lie 0.21, 0.31, 0.25, 0.23 eV apart in the cells. It puts the six levels on each side of the gap 0.21 eV further apart, on average, than r²SCAN does.", "No Tauc gap is given, since the fitted line ends below the cells' lowest transitions.", "The cells' own indices are 4.776, 4.999, 4.749, 5.381, and those cells' mean density is 5.996 g/cm³.", "These cells' mean spectrum absorbs at the index's wavelength (α is about 100,000 cm⁻¹), so that figure is the real part."]}, "run_times": ["melt and quench on the learned potential PET-MAD-S 1.6 (with VASP's single points, to correct its pressure), 6 runs (100 atoms): 3,530 to 5,044 s each on 4 vCPUs (AMD EPYC, Intel Xeon).", "r²SCAN+rVV10 relaxation in VASP, 6 runs (100 atoms): 1,788 to 3,728 s each on 16 vCPUs (AMD EPYC).", "a step, with no result, 4 runs: 69 to 195 s each on 16 vCPUs (AMD EPYC, Intel Xeon).", "r²SCAN+rVV10 elastic constants in VASP, 5 runs (100 atoms): 1,131 to 2,016 s each on 16 vCPUs (AMD EPYC, Intel Xeon).", "HSE06 levels in VASP, 4 runs (100 atoms): 288 to 446 s each on 16 vCPUs (AMD EPYC, Intel Xeon).", "r²SCAN optical spectrum in VASP, 4 runs (100 atoms): 709 to 988 s each on 16 vCPUs (AMD EPYC, Intel Xeon).", "r²SCAN+rVV10 elastic constants in VASP, with no result: 276 s on 16 vCPUs (Intel Xeon)."]}